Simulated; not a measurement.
{"material": "TaNi₂Ga on AlGaN₂(000-1)", "family": "contacts to nitride semiconductors", "design": {"semiconductor": "AlGaN2", "face": "(000-1)", "contact": "TaNi2Ga"}, "name": "TaNi₂Ga on AlGaN₂(000-1)", "semiconductor": "AlGaN2", "semiconductor_face": "(000-1)", "contact": "TaNi2Ga", "contact_structure": "relaxed from COD 1522471", "contact_space_group": "Fm-3m", "spin": "none, so any magnetic order is left out", "terminating_element": null, "segregated_element": null, "method": "Periodic cells of alternating semiconductor and contact, each with two interfaces and its own orientation of the contact, which takes the strain. The learned potential PET-MAD chose each cell's endings and arrangement. Our DFT code then relaxed all but the semiconductor's middle in r²SCAN (PAW, 480 eV). A barrier joins r²SCAN's Fermi level to the bulk's HSE06 band edges through the electrostatic potential in that middle, with spin–orbit coupling in the valence edge. It is the named face's, and the interface energy is the mean of that face's and the opposite one's. The interface energy is against the bulk semiconductor and the strained contact, whose strain energy is the learned potential's, at the chemical potentials given, which are in the middle of any range that is left free, and against the pure element for any added atoms. That with no reservoir has each cell at the potentials that favour it least, of those that the two crystals allow with the difference between the two mixed elements held as given. A relaxation has settled once its forces are under 0.12 eV/Å and the next step promises under 0.03 eV, or once they are under 0.35 eV/Å and two steps have gained under 0.03 eV.", "check_against_measurements": {"summary": "This method failed its comparison with measurements on such contacts. Against published electron barriers of 13 contacts on GaN and AlN, it was 1.16 eV off (root mean square), though studies of n-type and p-type layers differ by more than that among themselves. Within one study, the difference between two contacts was 1.00 eV off, which is worse than the 0.42 eV of predicting none. AlGaN₂, BN, most compounds and interface energies are unchecked. That comparison came before the search was made to favour stoichiometric faces, and a rerun of most of its cases was still worse than predicting none. The calculated gaps of GaN and AlN are 3.15 and 5.61 eV, against a measured 3.43 (Liu et al., MRS Proceedings) and 6.02 (Physical Review B 82, 075208, 2010). So these values are this method's, and aren't known to be a real contact's.", "properties": {}}, "notes": ["across this face the ordered alloy is a stack of pure planes, and each face is tried with only three of its four endings, so which parent compound's layer the contact meets, and a surplus of up to a plane, needn't be a preference", "on this polar face the barrier is rough, as the potential's slope in the semiconductor's middle is followed in a straight line to the face", "every interface is clean and at 0 K; the search lets the outer 3 to 4 Å of each crystal mix, which for a reactive metal can take up most or all of the contact, as that may be only 11 Å thick", "the search is short and can miss the lowest arrangement, and the barriers have no image lowering or band bending", "the k-mesh is shifted to leave out the zone's centre, so states at a band's very edge aren't sampled; a negative barrier means that the Fermi level lies in the band, and its size is rough", "VASP supplied the band edges' small steps from the k-mesh to the true extrema, and the spin–orbit shift", "the two mixed elements' chemical potentials differ as the energies of formation of AlN and GaN do, or as nearly as the contact allows", "in choosing the cells, any more or less N than a stoichiometric face has was priced at whichever end of the semiconductor's range of chemical potentials favours it least", "AlGaN₂ is an ordered crystal, which stands for the alloy with equal parts", "the search could add or remove outer atoms, so the element that meets the contact needn't be the one that usually ends this face"], "electron_barrier_eV": 1.82, "hole_barrier_eV": 2.36, "hse06_band_gap_eV": 4.18, "interface_energy_J_per_m2": 1.2, "interface_energy_with_no_reservoir_J_per_m2": 2.57, "values_are": "means over the cells", "cells_without_a_result": 0, "barrier_standard_error_eV": 0.19, "barrier_standard_error_is": "from the 0.27 eV by which such a contact's cells usually scatter", "chemical_potentials_against_the_elements_eV": {"Al": -2.6, "Ga": -0.65, "N": -0.65, "Ta": -0.41, "Ni": -0.21}, "cells": [{"contact_face": "(111)", "contact_strains_percent": [-0.6, -0.6], "area_angstrom2": 60.0, "formula": "Al28Ga40N63Ni27Ta18", "electron_barrier_eV": 1.82, "hole_barrier_eV": 2.36, "interface_energy_J_per_m2": 1.1, "rough_electron_barrier_at_the_opposite_face_eV": 1.52, "k_mesh": [4, 4, 1], "largest_force_eV_per_angstrom": 0.079, "relaxation_settled": true, "thickest_mixed_layer_angstrom": 1.0, "contact_atoms": 57, "contact_atoms_over_3.6_angstrom_from_the_semiconductors": 33, "structure_from_the_learned_potential": {"lattice_angstrom": [[6.291, 5.448, 0.0], [-7.864, 2.724, 0.0], [-3.966, 0.231, 34.892]], "species": ["Ni", "Ni", "Ni", "Ga", "Ga", "Ga", "Ga", "Ni", "Ni", "Ni", "Ni", "Ni", "Ta", "Ta", "Ta", "Ta", "Ta", "N", "N", "N", "N", "N", "N", "N", "Ta", "Ga", "Ga", "Ga", "Ga", "N", "N", "N", "N", "N", "N", "N", "Ga", "Ga", "Ga", "Al", "Al", "Al", "Al", "Al", "Al", "Al", "N", "N", "N", "N", "N", "N", "N", "Ga", "Ga", "Ga", "Ga", "Ga", "Ga", "Ga", "N", "N", "N", "N", "N", "N", "N", "Al", "Al", "Al", "Al", "Al", "Al", "Al", "N", "N", "N", "N", "N", "N", "N", "Ga", "Ga", "Ga", "Ga", "Ga", "Ga", "Ga", "N", "N", "N", "N", "N", "N", "N", "Al", "Al", "Al", "Al", "Al", "Al", "Al", "N", "N", "N", "N", "N", "N", "N", "Ga", "Ga", "Ga", "Ga", "Ga", "Ga", "Ga", "N", "N", "N", "N", "N", "N", "N", "Al", "Al", "Al", "Al", "Al", "Al", "Al", "N", "N", "N", "N", "N", "N", "N", "Ni", "Ni", "Ni", "Ta", "Ta", "Ta", "Ta", "Ni", "Ni", "Ni", "Ni", "Ga", "Ga", "Ga", "Ga", "Ni", "Ni", "Ni", "Ni", "Ta", "Ta", "Ta", "Ta", "Ni", "Ni", "Ni", "Ni", "Ga", "Ga", "Ga", "Ga", "Ni", "Ni", "Ni", "Ni", "Ta", "Ta", "Ta", "Ta"], "cartesian_positions_angstrom": [[-0.876, 0.254, -14.491], [2.256, 2.978, -13.451], [-1.684, 4.344, -13.744], [2.968, 5.233, -13.823], [-4.004, 3.807, -13.449], [-0.943, 6.653, -13.34], [-0.158, 2.449, -13.429], [-4.829, 1.566, -13.138], [-3.292, 6.076, -12.567], [-6.386, 3.461, -12.692], [0.597, 4.703, -12.633], [-2.352, 1.753, -12.687], [-1.572, 8.052, -10.92], [-1.487, 4.809, -11.056], [2.535, 5.311, -11.088], [-4.621, 2.928, -10.825], [1.115, 2.717, -10.866], [-1.872, 0.38, -11.302], [-6.238, 3.574, -9.85], [-3.061, 3.845, -10.031], [-1.442, 6.365, -9.901], [2.523, 3.748, -9.914], [-0.41, 3.434, -9.853], [2.186, 6.746, -9.783], [-1.918, 2.014, -10.112], [-1.538, 6.353, -7.957], [3.077, 3.639, -8.008], [1.658, 6.401, -7.891], [-0.019, 3.631, -7.91], [-1.618, 2.734, -7.312], [-3.168, 5.508, -7.35], [0.054, 5.459, -7.339], [-1.524, 8.128, -7.222], [1.543, 2.712, -7.283], [3.157, 5.402, -7.246], [-4.7, 2.765, -7.262], [-6.294, 3.622, -7.898], [-3.171, 3.708, -7.933], [-1.52, 0.799, -7.885], [-4.711, 2.737, -5.36], [-3.152, 5.463, -5.398], [-1.587, 2.722, -5.379], [0.012, 5.45, -5.394], [0.015, -0.012, -5.339], [1.568, 2.722, -5.374], [3.148, 5.433, -5.358], [-6.286, 3.635, -4.809], [3.142, 3.622, -4.815], [-3.142, 3.647, -4.829], [-1.57, 6.339, -4.828], [-1.57, 0.907, -4.823], [-0.008, 3.633, -4.841], [1.576, 6.359, -4.826], [-6.291, 3.632, -2.846], [3.145, 3.632, -2.846], [-3.145, 3.632, -2.846], [-1.573, 6.356, -2.846], [-1.573, 0.908, -2.846], [0.0, 3.632, -2.846], [1.573, 6.356, -2.846], [-4.718, 2.724, -2.178], [-3.145, 5.448, -2.178], [-1.573, 2.724, -2.178], [0.0, 5.448, -2.178], [0.0, 0.0, -2.178], [1.573, 2.724, -2.178], [3.145, 5.448, -2.178], [-4.718, 2.724, -0.286], [-3.145, 5.448, -0.286], [-1.573, 2.724, -0.286], [0.0, 5.448, -0.286], [0.0, 0.0, -0.286], [1.573, 2.724, -0.286], [3.145, 5.448, -0.286], [-6.291, 3.632, 0.286], [3.145, 3.632, 0.286], [-3.145, 3.632, 0.286], [-1.573, 6.356, 0.286], [-1.573, 0.908, 0.286], [0.0, 3.632, 0.286], [1.573, 6.356, 0.286], [-6.291, 3.632, 2.252], [3.145, 3.632, 2.252], [-3.145, 3.632, 2.252], [-1.573, 6.356, 2.252], [-1.573, 0.908, 2.252], [0.0, 3.632, 2.252], [1.573, 6.356, 2.252], [-4.718, 2.724, 2.919], [-3.145, 5.448, 2.919], [-1.573, 2.724, 2.919], [0.0, 5.448, 2.919], [0.0, 0.0, 2.919], [1.573, 2.724, 2.919], [3.145, 5.448, 2.919], [-4.72, 2.722, 4.798], [-3.146, 5.45, 4.806], [-1.571, 2.726, 4.808], [0.001, 5.454, 4.802], [0.004, -0.002, 4.801], [1.576, 2.724, 4.814], [3.144, 5.445, 4.812], [-6.287, 3.621, 5.398], [3.151, 3.629, 5.397], [-3.156, 3.63, 5.387], [-1.572, 6.358, 5.398], [-1.566, 0.903, 5.38], [0.0, 3.644, 5.382], [1.567, 6.363, 5.404], [-3.159, 3.631, 7.331], [-1.57, 0.892, 7.324], [-0.001, 3.662, 7.329], [-1.57, 6.362, 7.349], [-6.278, 3.614, 7.349], [1.559, 6.371, 7.362], [3.154, 3.623, 7.36], [-1.578, 2.721, 7.941], [1.551, 2.706, 7.96], [3.13, 5.46, 7.986], [-3.114, 5.429, 8.036], [-7.852, 2.728, 8.058], [-0.014, 5.477, 8.073], [-4.703, 2.729, 8.114], [-1.538, 2.685, 9.779], [1.545, 2.752, 9.825], [3.133, 5.432, 9.867], [-3.136, 5.433, 9.927], [-0.006, 0.06, 9.938], [-0.065, 5.46, 9.975], [-4.652, 2.701, 10.017], [3.137, 3.594, 10.211], [-0.038, 3.624, 10.35], [-1.613, 0.922, 10.397], [-6.231, 3.655, 10.581], [1.531, 6.322, 10.592], [-3.022, 3.605, 10.605], [-1.645, 6.448, 10.648], [3.028, 3.626, 12.05], [0.366, 3.549, 12.229], [4.168, 6.107, 12.251], [-5.917, 4.228, 12.515], [-2.202, 3.301, 12.524], [1.616, 5.833, 12.624], [-2.234, 6.896, 12.617], [-0.201, 1.433, 13.622], [-4.276, 2.745, 13.75], [-0.806, 5.229, 13.641], [3.327, 4.443, 14.089], [-3.43, 5.052, 14.374], [-0.262, 7.639, 14.444], [0.865, 3.596, 14.571], [-2.5, 1.153, 14.623], [-1.796, 3.354, 15.22], [-5.677, 4.361, 15.412], [1.467, 5.935, 15.247], [-2.534, 7.35, 15.602], [-4.088, 2.712, 16.326], [-0.206, 1.503, 16.196], [-0.888, 5.439, 16.171], [2.96, 4.042, 16.421], [0.618, 3.645, 17.393], [-3.209, 4.978, 16.961], [-2.495, 0.87, 17.239], [-6.628, 2.345, 17.064], [-1.764, 3.213, 18.026], [-5.631, 4.519, 18.044], [1.368, 5.965, 17.921], [-2.585, 7.21, 18.112], [-4.065, 2.672, 18.923], [-0.169, 1.357, 18.678], [-0.95, 5.479, 18.683], [2.854, 4.172, 19.02], [-6.501, 2.364, 19.717], [-2.409, 0.949, 19.768], [-3.397, 4.996, 19.74], [0.547, 3.522, 19.876]]}, "structure_relaxed_in_r2scan": {"lattice_angstrom": [[6.291, 5.448, 0.0], [-7.864, 2.724, 0.0], [-3.93, 0.232, 34.862]], "species": ["Ni", "Ni", "Ni", "Ga", "Ga", "Ga", "Ga", "Ni", "Ni", "Ni", "Ni", "Ni", "Ta", "Ta", "Ta", "Ta", "Ta", "N", "N", "N", "N", "N", "N", "N", "Ta", "Ga", "Ga", "Ga", "Ga", "N", "N", "N", "N", "N", "N", "N", "Ga", "Ga", "Ga", "Al", "Al", "Al", "Al", "Al", "Al", "Al", "N", "N", "N", "N", "N", "N", "N", "Ga", "Ga", "Ga", "Ga", "Ga", "Ga", "Ga", "N", "N", "N", "N", "N", "N", "N", "Al", "Al", "Al", "Al", "Al", "Al", "Al", "N", "N", "N", "N", "N", "N", "N", "Ga", "Ga", "Ga", "Ga", "Ga", "Ga", "Ga", "N", "N", "N", "N", "N", "N", "N", "Al", "Al", "Al", "Al", "Al", "Al", "Al", "N", "N", "N", "N", "N", "N", "N", "Ga", "Ga", "Ga", "Ga", "Ga", "Ga", "Ga", "N", "N", "N", "N", "N", "N", "N", "Al", "Al", "Al", "Al", "Al", "Al", "Al", "N", "N", "N", "N", "N", "N", "N", "Ni", "Ni", "Ni", "Ta", "Ta", "Ta", "Ta", "Ni", "Ni", "Ni", "Ni", "Ga", "Ga", "Ga", "Ga", "Ni", "Ni", "Ni", "Ni", "Ta", "Ta", "Ta", "Ta", "Ni", "Ni", "Ni", "Ni", "Ga", "Ga", "Ga", "Ga", "Ni", "Ni", "Ni", "Ni", "Ta", "Ta", "Ta", "Ta"], "cartesian_positions_angstrom": [[-0.865, 0.25, -14.454], [2.321, 3.008, -13.361], [-1.776, 4.369, -13.598], [2.89, 5.24, -13.844], [-4.07, 3.858, -13.537], [-0.855, 6.637, -13.408], [-0.111, 2.487, -13.536], [-4.779, 1.592, -13.046], [-3.209, 6.593, -12.614], [-6.356, 3.5, -12.765], [0.565, 4.673, -12.611], [-2.247, 1.599, -12.673], [-1.503, 8.036, -11.028], [-1.452, 4.845, -11.009], [2.477, 5.222, -11.091], [-4.644, 2.948, -10.852], [1.053, 2.661, -10.892], [-1.865, 0.104, -11.291], [-6.209, 3.54, -9.833], [-3.027, 3.801, -10.067], [-1.349, 6.38, -9.886], [2.461, 3.672, -9.895], [-0.478, 3.359, -9.846], [2.201, 6.731, -9.835], [-1.919, 1.93, -10.265], [-1.54, 6.367, -7.967], [3.069, 3.639, -8.026], [1.655, 6.39, -7.936], [-0.041, 3.614, -7.914], [-1.617, 2.744, -7.234], [-3.168, 5.495, -7.355], [0.053, 5.453, -7.335], [-1.538, 8.141, -7.23], [1.538, 2.709, -7.274], [3.156, 5.409, -7.257], [-4.687, 2.752, -7.271], [-6.289, 3.616, -7.9], [-3.142, 3.684, -7.962], [-1.53, 0.847, -7.941], [-4.71, 2.732, -5.376], [-3.153, 5.459, -5.417], [-1.589, 2.728, -5.361], [0.013, 5.448, -5.407], [0.004, -0.007, -5.358], [1.567, 2.722, -5.382], [3.15, 5.435, -5.38], [-6.288, 3.632, -4.799], [3.144, 3.623, -4.807], [-3.152, 3.65, -4.803], [-1.569, 6.342, -4.82], [-1.573, 0.907, -4.798], [-0.001, 3.636, -4.81], [1.576, 6.359, -4.813], [-6.291, 3.632, -2.846], [3.145, 3.632, -2.846], [-3.145, 3.632, -2.846], [-1.573, 6.356, -2.846], [-1.573, 0.908, -2.846], [0.0, 3.632, -2.846], [1.573, 6.356, -2.846], [-4.718, 2.724, -2.178], [-3.145, 5.448, -2.178], [-1.573, 2.724, -2.178], [0.0, 5.448, -2.178], [0.0, 0.0, -2.178], [1.573, 2.724, -2.178], [3.145, 5.448, -2.178], [-4.718, 2.724, -0.286], [-3.145, 5.448, -0.286], [-1.573, 2.724, -0.286], [0.0, 5.448, -0.286], [0.0, 0.0, -0.286], [1.573, 2.724, -0.286], [3.145, 5.448, -0.286], [-6.291, 3.632, 0.286], [3.145, 3.632, 0.286], [-3.145, 3.632, 0.286], [-1.573, 6.356, 0.286], [-1.573, 0.908, 0.286], [0.0, 3.632, 0.286], [1.573, 6.356, 0.286], [-6.291, 3.632, 2.252], [3.145, 3.632, 2.252], [-3.145, 3.632, 2.252], [-1.573, 6.356, 2.252], [-1.573, 0.908, 2.252], [0.0, 3.632, 2.252], [1.573, 6.356, 2.252], [-4.718, 2.724, 2.919], [-3.145, 5.448, 2.919], [-1.573, 2.724, 2.919], [0.0, 5.448, 2.919], [0.0, 0.0, 2.919], [1.573, 2.724, 2.919], [3.145, 5.448, 2.919], [-4.72, 2.721, 4.805], [-3.147, 5.449, 4.814], [-1.572, 2.724, 4.817], [-0.001, 5.453, 4.81], [0.002, -0.001, 4.809], [1.576, 2.724, 4.823], [3.143, 5.446, 4.822], [-6.286, 3.621, 5.386], [3.151, 3.629, 5.39], [-3.156, 3.63, 5.378], [-1.573, 6.359, 5.387], [-1.567, 0.902, 5.376], [0.0, 3.643, 5.374], [1.566, 6.363, 5.394], [-3.159, 3.627, 7.335], [-1.572, 0.89, 7.337], [-0.001, 3.66, 7.336], [-1.569, 6.363, 7.349], [-6.276, 3.61, 7.35], [1.558, 6.373, 7.366], [3.155, 3.62, 7.366], [-1.578, 2.72, 7.927], [1.555, 2.703, 7.94], [3.125, 5.455, 7.972], [-3.112, 5.427, 8.014], [-7.849, 2.727, 8.039], [-0.014, 5.476, 8.05], [-4.704, 2.729, 8.102], [-1.53, 2.685, 9.783], [1.55, 2.749, 9.82], [3.126, 5.429, 9.872], [-3.133, 5.43, 9.918], [-0.009, 0.064, 9.938], [-0.069, 5.458, 9.972], [-4.661, 2.707, 10.033], [3.141, 3.587, 10.195], [-0.022, 3.622, 10.308], [-1.622, 0.92, 10.354], [-6.242, 3.666, 10.577], [1.524, 6.324, 10.576], [-3.016, 3.607, 10.582], [-1.645, 6.446, 10.624], [2.992, 3.633, 12.044], [0.293, 3.581, 12.204], [4.194, 6.088, 12.215], [-5.936, 4.255, 12.508], [-2.263, 3.328, 12.511], [1.58, 5.876, 12.61], [-2.247, 6.854, 12.588], [-0.209, 1.433, 13.659], [-4.316, 2.745, 13.721], [-0.828, 5.22, 13.661], [3.295, 4.451, 14.064], [-3.417, 5.044, 14.396], [-0.251, 7.642, 14.448], [0.853, 3.61, 14.54], [-2.517, 1.182, 14.53], [-1.722, 3.287, 15.351], [-5.705, 4.443, 15.431], [1.498, 5.93, 15.337], [-2.521, 7.316, 15.482], [-4.109, 2.743, 16.257], [-0.197, 1.408, 16.212], [-0.893, 5.459, 16.167], [2.986, 4.046, 16.4], [0.581, 3.634, 17.22], [-3.202, 4.972, 16.932], [-2.578, 0.92, 17.069], [-6.511, 2.287, 17.08], [-1.754, 3.207, 17.985], [-5.631, 4.53, 18.015], [1.386, 5.911, 17.951], [-2.551, 7.248, 18.016], [-4.069, 2.69, 18.837], [-0.128, 1.381, 18.688], [-0.956, 5.479, 18.668], [2.931, 4.111, 18.972], [-6.478, 2.361, 19.737], [-2.4, 0.935, 19.648], [-3.39, 4.99, 19.691], [0.606, 3.551, 19.823]]}}, {"contact_face": "(111)", "contact_strains_percent": [-0.6, -0.6], "area_angstrom2": 60.0, "formula": "Al28Ga40N63Ni27Ta18", "electron_barrier_eV": 1.82, "hole_barrier_eV": 2.36, "interface_energy_J_per_m2": 1.3, "rough_electron_barrier_at_the_opposite_face_eV": 1.54, "k_mesh": [4, 4, 1], "largest_force_eV_per_angstrom": 0.156, "relaxation_settled": true, "thickest_mixed_layer_angstrom": 0.8, "contact_atoms": 57, "contact_atoms_over_3.6_angstrom_from_the_semiconductors": 29, "structure_from_the_learned_potential": {"lattice_angstrom": [[6.291, 5.448, 0.0], [-7.864, 2.724, 0.0], [-4.207, -0.291, 34.981]], "species": ["Ni", "Ni", "Ni", "Ga", "Ga", "Ga", "Ga", "Ni", "Ni", "Ni", "Ni", "Ni", "Ta", "Ta", "Ta", "N", "Ta", "N", "Ta", "N", "N", "N", "N", "Ta", "N", "Ga", "Ga", "N", "Ga", "N", "N", "N", "N", "N", "Ga", "Ga", "N", "Ga", "Ga", "Al", "Al", "Al", "Al", "Al", "Al", "Al", "N", "N", "N", "N", "N", "N", "N", "Ga", "Ga", "Ga", "Ga", "Ga", "Ga", "Ga", "N", "N", "N", "N", "N", "N", "N", "Al", "Al", "Al", "Al", "Al", "Al", "Al", "N", "N", "N", "N", "N", "N", "N", "Ga", "Ga", "Ga", "Ga", "Ga", "Ga", "Ga", "N", "N", "N", "N", "N", "N", "N", "Al", "Al", "Al", "Al", "Al", "Al", "Al", "N", "N", "N", "N", "N", "N", "N", "Ga", "Ga", "Ga", "Ga", "Ga", "Ga", "Ga", "N", "N", "N", "N", "N", "N", "N", "Al", "Al", "Al", "Al", "Al", "Al", "Al", "N", "N", "N", "N", "N", "N", "N", "Ni", "Ni", "Ni", "Ni", "Ta", "Ta", "Ta", "Ta", "Ni", "Ni", "Ni", "Ga", "Ga", "Ga", "Ga", "Ni", "Ni", "Ni", "Ni", "Ta", "Ta", "Ta", "Ta", "Ni", "Ni", "Ni", "Ni", "Ga", "Ga", "Ga", "Ga", "Ni", "Ni", "Ni", "Ni", "Ta", "Ta", "Ta", "Ta"], "cartesian_positions_angstrom": [[-0.412, 2.043, -14.464], [2.658, 4.848, -14.221], [-4.371, 3.462, -13.659], [5.059, 5.226, -13.903], [1.908, 2.549, -13.67], [1.028, 6.634, -13.592], [-1.973, 3.86, -13.714], [-1.36, 6.078, -13.2], [-2.755, 1.685, -12.905], [-6.819, 3.004, -12.998], [0.501, 4.358, -12.693], [-3.752, 5.789, -12.608], [-0.428, 2.0, -11.922], [2.552, 5.519, -11.334], [-4.826, 2.87, -11.147], [-1.913, 0.973, -11.135], [-2.314, 7.427, -11.12], [-6.85, 3.461, -11.046], [-1.787, 4.56, -10.938], [3.641, 3.884, -10.824], [-0.006, 3.665, -10.854], [1.58, 6.612, -10.047], [-3.37, 3.73, -10.058], [1.975, 2.791, -10.712], [-1.553, 6.135, -9.846], [1.524, 6.412, -8.121], [-3.176, 3.652, -8.107], [1.672, 2.7, -8.778], [-1.553, 6.311, -7.959], [3.084, 5.444, -7.357], [-1.554, 2.747, -7.389], [-1.538, 8.169, -7.324], [-4.711, 2.748, -7.319], [0.052, 5.423, -7.327], [0.237, 3.516, -7.637], [-1.584, 0.889, -7.672], [-3.157, 5.432, -7.301], [3.003, 3.529, -7.606], [-6.268, 3.864, -7.564], [-4.693, 2.714, -5.395], [-3.132, 5.428, -5.383], [-1.584, 2.75, -5.394], [0.018, 5.464, -5.397], [0.006, -0.024, -5.362], [1.561, 2.72, -5.34], [3.114, 5.456, -5.379], [-6.286, 3.6, -4.821], [3.162, 3.644, -4.831], [-3.143, 3.626, -4.827], [-1.568, 6.346, -4.842], [-1.579, 0.912, -4.891], [-0.023, 3.648, -4.822], [1.575, 6.361, -4.826], [-6.291, 3.632, -2.846], [3.145, 3.632, -2.846], [-3.145, 3.632, -2.846], [-1.573, 6.356, -2.846], [-1.573, 0.908, -2.846], [0.0, 3.632, -2.846], [1.573, 6.356, -2.846], [-4.718, 2.724, -2.178], [-3.145, 5.448, -2.178], [-1.573, 2.724, -2.178], [0.0, 5.448, -2.178], [0.0, 0.0, -2.178], [1.573, 2.724, -2.178], [3.145, 5.448, -2.178], [-4.718, 2.724, -0.286], [-3.145, 5.448, -0.286], [-1.573, 2.724, -0.286], [0.0, 5.448, -0.286], [0.0, 0.0, -0.286], [1.573, 2.724, -0.286], [3.145, 5.448, -0.286], [-6.291, 3.632, 0.286], [3.145, 3.632, 0.286], [-3.145, 3.632, 0.286], [-1.573, 6.356, 0.286], [-1.573, 0.908, 0.286], [0.0, 3.632, 0.286], [1.573, 6.356, 0.286], [-6.291, 3.632, 2.252], [3.145, 3.632, 2.252], [-3.145, 3.632, 2.252], [-1.573, 6.356, 2.252], [-1.573, 0.908, 2.252], [0.0, 3.632, 2.252], [1.573, 6.356, 2.252], [-4.718, 2.724, 2.919], [-3.145, 5.448, 2.919], [-1.573, 2.724, 2.919], [0.0, 5.448, 2.919], [0.0, 0.0, 2.919], [1.573, 2.724, 2.919], [3.145, 5.448, 2.919], [-4.716, 2.726, 4.806], [-3.145, 5.451, 4.804], [-1.573, 2.723, 4.804], [0.004, 5.448, 4.804], [0.002, -0.002, 4.806], [1.571, 2.724, 4.807], [3.147, 5.448, 4.8], [-6.29, 3.632, 5.397], [3.143, 3.636, 5.397], [-3.143, 3.636, 5.393], [-1.57, 6.351, 5.394], [-1.575, 0.903, 5.397], [-0.005, 3.633, 5.394], [1.579, 6.356, 5.398], [-6.291, 3.632, 7.346], [-1.576, 0.889, 7.343], [1.592, 6.366, 7.343], [3.131, 3.646, 7.342], [-0.013, 3.638, 7.339], [-1.569, 6.345, 7.338], [-3.136, 3.643, 7.337], [-4.698, 2.735, 8.019], [1.555, 2.738, 8.013], [-0.003, -0.021, 8.018], [-1.579, 2.701, 8.028], [-3.164, 5.466, 8.031], [0.024, 5.46, 8.032], [3.145, 5.45, 8.084], [-4.67, 2.808, 9.887], [-1.524, 8.092, 9.887], [1.484, 2.725, 9.879], [-1.576, 2.656, 9.892], [0.061, 5.485, 9.897], [-3.199, 5.486, 9.896], [3.149, 5.448, 9.972], [-6.29, 3.632, 10.348], [-3.048, 3.698, 10.486], [-1.564, 6.242, 10.488], [-0.106, 3.687, 10.47], [-1.527, 0.819, 10.56], [1.63, 6.442, 10.566], [3.05, 3.637, 10.558], [-3.885, 3.824, 12.278], [-1.03, 6.885, 12.285], [0.204, 2.878, 12.228], [-6.289, 3.626, 12.294], [-0.98, 0.645, 12.55], [2.621, 3.243, 12.546], [1.515, 6.996, 12.55], [-1.572, 4.528, 12.233], [0.75, 4.909, 13.583], [-3.075, 6.397, 13.654], [-2.409, 2.332, 13.646], [3.11, 5.506, 14.31], [-4.018, 4.094, 14.577], [-0.692, 6.938, 14.567], [0.052, 2.641, 14.528], [-4.687, 1.846, 15.512], [-0.903, 0.442, 15.315], [-1.552, 4.555, 14.834], [2.474, 3.315, 15.282], [0.714, 4.942, 16.122], [-3.015, 6.297, 16.182], [-2.287, 2.387, 16.2], [-6.316, 3.733, 16.11], [-3.951, 4.024, 17.206], [-0.008, 2.75, 17.313], [-0.575, 6.888, 17.13], [3.155, 5.459, 16.767], [-4.577, 1.762, 17.989], [-0.79, 0.461, 17.891], [-1.533, 4.581, 18.002], [2.402, 3.224, 17.847], [0.822, 4.982, 18.675], [-3.119, 6.313, 18.735], [-2.295, 2.38, 18.829], [-6.219, 3.636, 18.601], [0.101, 2.619, 19.804], [-3.959, 4.206, 19.73], [3.283, 5.368, 19.548], [-0.849, 6.893, 19.631]]}, "structure_relaxed_in_r2scan": {"lattice_angstrom": [[6.291, 5.448, 0.0], [-7.864, 2.724, 0.0], [-3.49, -0.442, 34.56]], "species": ["Ni", "Ni", "Ni", "Ga", "Ga", "Ga", "Ga", "Ni", "Ni", "Ni", "Ni", "Ni", "Ta", "Ta", "Ta", "N", "Ta", "N", "Ta", "N", "N", "N", "N", "Ta", "N", "Ga", "Ga", "N", "Ga", "N", "N", "N", "N", "N", "Ga", "Ga", "N", "Ga", "Ga", "Al", "Al", "Al", "Al", "Al", "Al", "Al", "N", "N", "N", "N", "N", "N", "N", "Ga", "Ga", "Ga", "Ga", "Ga", "Ga", "Ga", "N", "N", "N", "N", "N", "N", "N", "Al", "Al", "Al", "Al", "Al", "Al", "Al", "N", "N", "N", "N", "N", "N", "N", "Ga", "Ga", "Ga", "Ga", "Ga", "Ga", "Ga", "N", "N", "N", "N", "N", "N", "N", "Al", "Al", "Al", "Al", "Al", "Al", "Al", "N", "N", "N", "N", "N", "N", "N", "Ga", "Ga", "Ga", "Ga", "Ga", "Ga", "Ga", "N", "N", "N", "N", "N", "N", "N", "Al", "Al", "Al", "Al", "Al", "Al", "Al", "N", "N", "N", "N", "N", "N", "N", "Ni", "Ni", "Ni", "Ni", "Ta", "Ta", "Ta", "Ta", "Ni", "Ni", "Ni", "Ga", "Ga", "Ga", "Ga", "Ni", "Ni", "Ni", "Ni", "Ta", "Ta", "Ta", "Ta", "Ni", "Ni", "Ni", "Ni", "Ga", "Ga", "Ga", "Ga", "Ni", "Ni", "Ni", "Ni", "Ta", "Ta", "Ta", "Ta"], "cartesian_positions_angstrom": [[-1.182, 2.143, -13.935], [1.988, 4.945, -13.991], [-5.136, 3.618, -13.186], [4.374, 5.312, -13.306], [1.186, 2.652, -13.246], [0.322, 6.777, -13.242], [-2.763, 3.946, -13.281], [-2.005, 6.176, -12.904], [-3.636, 1.709, -12.67], [-7.453, 3.11, -12.348], [-0.152, 4.425, -12.51], [-4.338, 5.725, -11.939], [-1.348, 2.258, -11.324], [1.792, 5.204, -11.076], [-4.594, 2.859, -10.714], [-2.765, 0.804, -11.328], [-3.037, 7.689, -10.488], [-7.908, 3.645, -10.5], [-1.774, 4.956, -10.696], [2.945, 3.814, -10.063], [-0.083, 3.809, -10.172], [1.266, 6.616, -9.817], [-2.921, 3.487, -9.934], [1.386, 2.333, -10.584], [-1.812, 6.41, -9.57], [1.54, 6.374, -7.901], [-3.112, 3.61, -7.915], [1.575, 2.755, -7.336], [-1.572, 6.397, -7.719], [3.098, 5.441, -7.272], [-1.547, 2.679, -7.331], [-1.504, 8.236, -7.238], [-4.704, 2.741, -7.274], [-0.002, 5.418, -7.248], [-0.018, 3.643, -7.971], [-1.571, 0.818, -8.046], [-3.186, 5.428, -7.258], [3.155, 3.657, -8.008], [-6.24, 3.644, -8.091], [-4.719, 2.732, -5.381], [-3.17, 5.439, -5.365], [-1.568, 2.706, -5.409], [0.005, 5.432, -5.356], [0.019, 0.032, -5.369], [1.577, 2.727, -5.403], [3.138, 5.449, -5.386], [-6.275, 3.648, -4.799], [3.138, 3.638, -4.805], [-3.135, 3.622, -4.81], [-1.578, 6.359, -4.819], [-1.578, 0.905, -4.809], [-0.004, 3.617, -4.816], [1.566, 6.362, -4.801], [-6.291, 3.632, -2.846], [3.145, 3.632, -2.846], [-3.145, 3.632, -2.846], [-1.573, 6.356, -2.846], [-1.573, 0.908, -2.846], [0.0, 3.632, -2.846], [1.573, 6.356, -2.846], [-4.718, 2.724, -2.178], [-3.145, 5.448, -2.178], [-1.573, 2.724, -2.178], [0.0, 5.448, -2.178], [0.0, 0.0, -2.178], [1.573, 2.724, -2.178], [3.145, 5.448, -2.178], [-4.718, 2.724, -0.286], [-3.145, 5.448, -0.286], [-1.573, 2.724, -0.286], [0.0, 5.448, -0.286], [0.0, 0.0, -0.286], [1.573, 2.724, -0.286], [3.145, 5.448, -0.286], [-6.291, 3.632, 0.286], [3.145, 3.632, 0.286], [-3.145, 3.632, 0.286], [-1.573, 6.356, 0.286], [-1.573, 0.908, 0.286], [0.0, 3.632, 0.286], [1.573, 6.356, 0.286], [-6.291, 3.632, 2.252], [3.145, 3.632, 2.252], [-3.145, 3.632, 2.252], [-1.573, 6.356, 2.252], [-1.573, 0.908, 2.252], [0.0, 3.632, 2.252], [1.573, 6.356, 2.252], [-4.718, 2.724, 2.919], [-3.145, 5.448, 2.919], [-1.573, 2.724, 2.919], [0.0, 5.448, 2.919], [0.0, 0.0, 2.919], [1.573, 2.724, 2.919], [3.145, 5.448, 2.919], [-4.714, 2.724, 4.815], [-3.143, 5.449, 4.815], [-1.575, 2.726, 4.815], [0.0, 5.445, 4.815], [-0.002, -0.003, 4.816], [1.572, 2.727, 4.815], [3.146, 5.448, 4.804], [-6.29, 3.632, 5.371], [3.148, 3.64, 5.385], [-3.144, 3.637, 5.391], [-1.569, 6.352, 5.39], [-1.581, 0.906, 5.385], [-0.005, 3.631, 5.39], [1.579, 6.35, 5.386], [-6.289, 3.632, 7.326], [-1.59, 0.907, 7.345], [1.584, 6.343, 7.346], [3.154, 3.648, 7.345], [-0.011, 3.63, 7.359], [-1.565, 6.346, 7.36], [-3.141, 3.642, 7.361], [-4.718, 2.712, 7.975], [1.584, 2.73, 7.97], [-0.009, 0.007, 7.967], [-1.583, 2.706, 8.025], [-3.155, 5.466, 8.024], [0.022, 5.447, 8.023], [3.146, 5.448, 8.082], [-4.706, 2.774, 9.853], [-1.535, 8.139, 9.841], [1.523, 2.712, 9.846], [-1.589, 2.713, 9.941], [0.021, 5.437, 9.936], [-3.144, 5.468, 9.939], [3.15, 5.446, 9.993], [-6.293, 3.636, 10.322], [-3.144, 3.659, 10.386], [-1.546, 6.344, 10.375], [-0.025, 3.62, 10.385], [-1.535, 0.847, 10.578], [1.611, 6.413, 10.582], [3.078, 3.63, 10.579], [-3.768, 3.775, 12.205], [-1.118, 6.821, 12.184], [0.183, 2.981, 12.197], [-6.274, 3.614, 12.27], [-0.961, 0.679, 12.538], [2.655, 3.219, 12.539], [1.489, 6.968, 12.547], [-1.557, 4.53, 12.938], [0.861, 4.888, 13.723], [-3.09, 6.446, 13.712], [-2.452, 2.244, 13.751], [3.133, 5.45, 14.418], [-4.066, 4.06, 14.523], [-0.72, 6.924, 14.494], [0.03, 2.634, 14.547], [-4.742, 1.77, 15.452], [-0.875, 0.465, 15.355], [-1.58, 4.531, 15.378], [2.392, 3.214, 15.363], [0.775, 4.938, 16.244], [-3.14, 6.351, 16.201], [-2.376, 2.287, 16.273], [-6.332, 3.674, 16.161], [-3.962, 4.086, 17.118], [-0.064, 2.729, 17.321], [-0.711, 6.799, 17.0], [3.135, 5.445, 16.952], [-4.676, 1.777, 18.002], [-0.837, 0.458, 17.925], [-1.602, 4.532, 17.993], [2.316, 3.22, 17.935], [0.726, 4.985, 18.833], [-3.201, 6.333, 18.723], [-2.322, 2.268, 18.9], [-6.294, 3.638, 18.63], [0.115, 2.603, 19.873], [-4.025, 4.168, 19.659], [3.214, 5.353, 19.697], [-0.879, 6.889, 19.529]]}}], "notes_on_the_results": {"notes": ["the search could add or remove atoms at the chemical potentials given, as if from a reservoir, and the interface energy includes what that gained; had the two crystals been their only source, with pure elements left over or the alloy's proportions shifted, the same cells would give 2.57 J/m², or less if those elements reacted in turn"]}, "run_times": ["structure search with the learned potential PET-MAD, 2 runs (176 atoms): 1,387 to 1,389 s each on 16 vCPUs (AMD EPYC).", "r²SCAN relaxation in our DFT code, 2 runs (176 atoms): 256 to 570 s each on 16 vCPUs (AMD EPYC).", "r²SCAN single point in our DFT code (176 atoms): 1,369 s on 16 vCPUs (AMD EPYC).", "r²SCAN single point in our DFT code (176 atoms): 304 s on 16 vCPUs (Intel Xeon)."]}